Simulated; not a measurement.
{"formula": "Na2Ti6O13", "space_group": "C2/m", "property": "relaxed structure and ground state", "method": {"name": "LDA", "program": "dft", "in_general": "The crystal is relaxed with density functional theory in a plane-wave PAW code, using LDA, the local density approximation, with spin. DFT starts from a learned potential's guess (PET-MAD or PET-OMat) where that lies near the starting structure, and from the starting structure too where the guess goes far. A few collinear magnetic orders are tried wherever a moment survives, and the relaxation keeps the starting symmetry unless such an order lowers it. All this is at 0 K, for perfectly ordered crystals, without zero-point energy, spin–orbit coupling, a Hubbard U or long-range dispersion forces.", "caveats": ["Its PAW files were made for PBE, and in tests two programs' LDA formation energies typically differed by 0.01 eV per atom, and by 0.02 in oxides."]}, "values": {"volume_Å3_per_atom": 11.72, "density_g_per_cm3": 3.65, "formation_energy_eV_per_atom": -3.213, "band_gap_eV": 3.11, "least_direct_gap_eV": 3.14, "magnetic_order": "none"}, "structure": {"cell": {"a": 14.839, "b": 3.691, "c": 9.084, "beta": 98.41}, "sites": [["Na", "4i", 0.4621, 0, 0.2721], ["Ti", "4i", 0.1145, 0, 0.098], ["Ti", "4i", 0.1651, 0, 0.4367], ["Ti", "4i", 0.228, 0, 0.7694], ["O", "2a", 0, 0, 0], ["O", "4i", 0.0681, 0, 0.2943], ["O", "4i", 0.1254, 0, 0.6172], ["O", "4i", 0.165, 0, 0.9171], ["O", "4i", 0.2402, 0, 0.2491], ["O", "4i", 0.2978, 0, 0.5695], ["O", "4i", 0.3568, 0, 0.8787]], "relaxed_in": "LDA", "starting_structure": "a measured one from the Crystallography Open Database", "before_relaxation": {"space_group": "C2/m", "cell": {"a": 15.11, "b": 3.744, "c": 9.169, "beta": 98.98}, "sites": [["Na", "4i", 0.4611, 0, 0.2658], ["Ti", "4i", 0.1144, 0, 0.0973], ["Ti", "4i", 0.1663, 0, 0.4364], ["Ti", "4i", 0.228, 0, 0.7709], ["O", "2a", 0, 0, 0], ["O", "4i", 0.0705, 0, 0.2924], ["O", "4i", 0.1266, 0, 0.6141], ["O", "4i", 0.1637, 0, 0.9132], ["O", "4i", 0.24, 0, 0.2447], ["O", "4i", 0.297, 0, 0.5713], ["O", "4i", 0.3567, 0, 0.883]]}}, "measured": ["Measured at an unlisted temperature: a = 15.110 Å, b = 3.744 Å, c = 9.169 Å and β = 98.98° (Kataoka et al., Chemistry of Materials, 2011; COD 4000748). The relaxed volume is 3.9% smaller. In the measured cell, the relaxed fractional coordinates put every atom within 0.06 Å of its measured place."], "notes_on_the_results": {"notes": ["Relaxed Na₂Ti₆O₁₃: space group C2/m, 21 atoms in the primitive cell, 11.72 Å³ per atom, 3.65 g/cm³", "Neighbours: Na has 10 O (4 at 2.41 to 2.55 and 6 at 3.00 to 3.27 Å) [2 more O at 3.64 to 3.69 Å]. Ti1, Ti2 and Ti3 have 6 O at 1.74 to 2.22 Å [TiO₆ octahedron, uneven bonds, angles 77 to 109°]. O1 has 2 Ti at 1.80 Å (180° apart) and 4 Na at 3.20 Å. O2 has 2 Ti at 1.79 and 2.00 Å (107° apart) and 2 Na at 2.41 Å. O3 has 2 Ti at 1.82 and 1.90 Å (109° apart) and 2 Na at 2.55 Å. O4 has 2 Ti at 1.74 and 1.90 Å (171° apart) and 2 Na at 3.00 Å. O5 and O6 have 4 Ti at 1.92 to 2.22 Å. O7 has 3 Ti (2 at 1.90 and 1 at 2.02 Å). The shortest Ti–Ti distance is 3.03 Å, Na–Ti 3.35 Å and Na–Na 3.69 Å.", "Formation energy: −3.213 eV per atom, from bcc Na (space group Im-3m), ω-Ti (space group P6/mmm; LDA puts this form 24 meV per atom lower than hcp Ti) and O₂ molecules.", "Magnetism: no moments survive from a start with parallel spins.", "Band gap (LDA): 3.11 eV, indirect, from Γ to a point near k = (1, 0.33, 0). The least direct gap is 3.14 eV, at a point near k = (1, 0.33, 0). Here k is in the reciprocal axes of the conventional cell."]}, "run_times": {"this_calculation": ["LDA single point, 2 runs (21 atoms): 14 s (48 k-points, spin-polarised) and 16 s (160 k-points) on 4 vCPUs (AMD EPYC).", "LDA relaxation (21 atoms, 48 k-points, 6 steps): 11 s on 16 vCPUs (AMD EPYC).", "LDA single point with band energies (21 atoms, 48 k-points, bands at 89 k-points): 7 s on 16 vCPUs (AMD EPYC).", "LDA single point with band energies (21 atoms, 48 k-points, bands at 37 k-points): 15 s on 4 vCPUs (AMD EPYC).", "Together these used 7.8 vCPU-minutes."]}}